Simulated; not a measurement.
{"formula": "GaAlO3", "space_group": "R32", "property": "doping limits", "method": {"name": "r²SCAN supercells of the charged native defects, at one k-point, corrected for their size, and set against HSE06's band edges, with the energies of some that come near setting a limit from a larger supercell of 190 atoms", "program": "VASP 6.6.1, with our DFT code for the band edges and the permittivity, and pydefect 0.10.1 for the correction", "known_error": "Where two crystals' limits differed by 0.75 eV or more, the one with the lower value had reached the higher measured carrier density in 26 of 26 p-type pairs, mostly against three oxides, and 36 of 47 n-type ones, and in wide gaps the limits can be too hopeful by 0.7 eV or more."}, "notes": ["The limits are from vacancies of Ga, Al and O; interstitial Ga, Al and O; the antisites O on Ga, O on Al, Ga on O, Al on O and Ga on Al. Net charges are in brackets, with any spin. With its electrons paired, each is taken at its usual charges, or, if it has none, at growing charges of both signs, up to one that is too great for it, and beyond 4 only as far as its ions' full charges lead. Unpaired electrons are tried where one of those states has a level for them. A listed state needn't be the defect's stable one anywhere in the gap, and at a high charge may include carriers that the host traps beside it. The supercell has 80 atoms, and its images lie 9.8 Å apart. There, at one mean-value k-point, away from Γ, VASP relaxed 110 defect structures with PBEsol, and then, with r²SCAN, each defect's best at each charge that it held. A relaxation stops, often at its first step in the second functional, once it is predicted to gain under 4 meV more in the first or 8 meV in the second, and that gain is counted. One that runs out of steps may have up to 50 meV left. The size correction (after Kumagai and Oba) uses a static permittivity of 10.7 to 14.9 by axis.", "A limit is the Fermi level at which the first of these native defects costs nothing, and says nothing of whether a dopant dissolves or is shallow.", "The remaining notes are on the crystal's structure and ground state.", "The gap in r²SCAN is typically 20 to 30% too narrow, by our tests."], "caution": "Some of these results are doubtful; see the notes after them.", "values": {"host_band_gap_eV": 6.02, "p_type_limit_above_valence_band_eV": 1.05, "n_type_limit_below_conduction_band_eV": 0.94, "growth_for_these_limits": "the best for each doping"}, "structure": {"cell": {"a": 4.876, "c": 13.212}, "sites": [["Ga", "6c", 0, 0, 0.1043], ["Al", "6c", 0, 0, 0.3971], ["O", "9d", 0.3165, 0, 0], ["O", "9e", 0.7055, 0, 0.5]], "relaxed_in": "r²SCAN", "starting_structure": "an ordered model of a disordered alloy, made by putting other elements into a structure from the Materials Project or the Crystallography Open Database and relaxing it with the learned potential PET-OMat"}, "ground_state": {"method": "r²SCAN", "program": "our DFT code", "energy_above_hull_meV_per_atom": 20, "magnetic_order": "none"}, "notes_on_the_results": {"notes": ["Aligned by the mean electrostatic potential, HSE06's valence-band top lies 0.85 eV below r²SCAN's, and its conduction-band bottom 0.22 eV above r²SCAN's, whose gap is 4.96 eV with the supercell's settings. The chemical potentials are bounded by the crystal's competing phases, calculated in our DFT code with r²SCAN at 0 K, and by O₂ at 1000 K and 1 bar, with free energies from CODATA and the NIST-JANAF tables. Any lower form of its own formula is ignored. These energies put the crystal 20 meV per atom above its competing phases of other formulas, which is within the functional's error, so it is taken as level with them, which narrows the chemical potentials' range or fixes them.", "With r²SCAN, VASP also relaxed the defects that come within 0.2 eV of setting a limit in a larger supercell, of 190 atoms whose images lie 13.0 Å apart, and corrected them likewise. That changed their energies by +0.04 eV for interstitial Al (3+), −0.02 eV for the O vacancy (2+), −0.18 eV for the Ga vacancy (3−) and −0.23 eV for the Al vacancy (3−). The results include those changes, while the structures and the other defects' energies are the first cell's. The first cell alone gave a p-type limit of 1.07 eV and an n-type limit of 0.87 eV. In our tests, doubling the cell once more moved such defects' pinning levels by 0.03 eV on average, either way, and by 0.16 at most.", "p-type limit: 1.05 eV, counted from the valence-band top into the gap. With the Fermi level there, interstitial Al (3+) costs nothing. This is with chemical potentials, counted from the elements at 0 K, of −3.57 eV for Ga, −6.62 eV for Al and −1.10 eV for O, in equilibrium with O₂ gas at 1000 K and 1 bar, solid Al₂O₃ from the Materials Project and solid Ga₂O₃ from the Materials Project.", "In that growth, with the Fermi level at the valence-band top, the formation energies, in the order in which the donors would pin it, are −3.16 eV for interstitial Al (3+), −1.90 eV for the O vacancy (2+), −2.56 eV for interstitial Ga (3+), −3.68 eV for Al on O (5+), −1.87 eV for Ga on O (5+), −0.74 eV for Al on O (4+, spin 1/2), −0.37 eV for Ga on O (4+, spin 1/2), 1.21 eV for Ga on O (3+), 1.49 eV for Al on O (3+), 2.32 eV for interstitial Ga (2+, spin 1/2), 1.32 eV for the O vacancy (+, spin 1/2), 5.05 eV for Ga on O (2+, spin 1/2), 5.62 eV for O on Al (2+, spin 1/2), 5.73 eV for Al on O (2+, spin 1/2), 6.27 eV for O on Ga (2+, spin 1/2), 6.22 eV for O on Ga (+), 6.47 eV for O on Al (+, spin 1), 6.71 eV for interstitial Ga (+), 8.96 eV for Ga on O (+) and 10.35 eV for Al on O (+). Where a defect costs more at a greater charge, by these energies it never takes that charge with the Fermi level in the gap. Interstitial Al (3+) has 6 O at 1.88 Å.", "n-type limit: 0.94 eV, counted from the conduction-band bottom into the gap. With the Fermi level there, the Ga vacancy (3−) costs nothing. This is with chemical potentials, counted from the elements at 0 K, of −0.18 eV for Ga, −3.23 eV for Al and −3.36 eV for O, in equilibrium with solid Al₂O₃ from the Materials Project, solid Ga₂O₃ from the Materials Project and solid GaO from our own calculations. The limit depends on how stable solid GaO really is, for which only a predicted structure was used.", "In that growth, with the Fermi level at the conduction-band bottom, the formation energies, in the order in which the acceptors would pin it, are −2.81 eV for the Ga vacancy (3−), −2.59 eV for the Al vacancy (3−), 1.62 eV for O on Al (5−), 2.25 eV for O on Ga (5−), 0.98 eV for the Ga vacancy (2−, spin 1/2), 1.33 eV for the Al vacancy (2−, spin 1/2), 3.49 eV for O on Ga (4−, spin 1/2), 3.54 eV for O on Al (4−, spin 1/2), 2.40 eV for interstitial O (2−), 4.31 eV for O on Al (3−), 4.32 eV for O on Ga (3−), 8.53 eV for Ga on O (3−), 5.75 eV for O on Ga (2−, spin 1/2), 5.97 eV for O on Al (2−, spin 1/2), 8.63 eV for Ga on O (2−, spin 1/2), 13.41 eV for Al on O (3−), 5.01 eV for interstitial O (−, spin 1/2), 12.41 eV for Al on O (2−, spin 1/2), 8.32 eV for Ga on O (−), 8.95 eV for O on Ga (−), 9.26 eV for O on Al (−) and 11.64 eV for Al on O (−). Where a defect costs more at a greater charge, by these energies it never takes that charge with the Fermi level in the gap. Around the Ga vacancy (3−), its 6 nearest O (at first 1.91 to 2.07 Å away) move about 0.1 Å outwards.", "HSE06 often falls short in a gap this wide. DD-RSH-CAM, a hybrid whose exact exchange follows the crystal's screening in r²SCAN, puts the band edges 7.6 eV apart, by our DFT code and without spin–orbit coupling. In oxides that is often 0.5 eV or more too wide. With its edges in place of HSE06's, the same defects would give a p-type limit of 2.27 eV and an n-type limit of 1.35 eV. In our tests on four oxides and nitrides, published n-type limits lay within about 0.2 eV of DD-RSH-CAM's, and three p-type ones between the two hybrids'.", "O on Ga (3+) and O on Al (3+) are left out, since each doesn't hold that charge here, and takes electrons from the valence band or from distant atoms. Ga on Al (2−) and Ga on Al (−) are left out, since each doesn't hold that charge here, and gives electrons to the conduction band or to distant atoms. Whether a defect holds a charge was tested only in PBEsol or r²SCAN, so a state that is left out might be held with the Fermi level between r²SCAN's band edge and HSE06's. A hole or an electron in a wide orbital that is made of a band's own states is taken to move with that band's edge from r²SCAN to HSE06. The formation energies above include that change, which is 0.85 eV for O on Ga (2+, spin 1/2)."]}, "run_times": {"this_property": ["Our DFT code, r²SCAN single point (10 atoms, 100 k-points): 5 s on 4 vCPUs (AMD EPYC).", "Our DFT code, HSE06 single point with band energies (10 atoms, 4×4×4 k-mesh, bands at 3 k-points): 18 s on 16 vCPUs (AMD EPYC).", "Our DFT code, r²SCAN single point with band energies (10 atoms, 6×6×6 k-mesh, bands at 4 k-points): 8 s on 4 vCPUs (AMD EPYC).", "Our DFT code, r²SCAN DFPT Γ-point phonons, permittivity and Born charges with their ground state (10 atoms, 100 k-points, further k-points of its own for the field's response): 11 s on 16 vCPUs (AMD EPYC).", "pydefect, finite-size charge corrections, 159 runs: 1 to 4 s each on 4 vCPUs, summing to 6.5 min.", "Our DFT code, r²SCAN DFPT permittivity and Born charges with their ground state (10 atoms, 100 k-points, further k-points of its own for the field's response): 13 s on 4 vCPUs (AMD EPYC).", "Our DFT code, RPA@r²SCAN dielectric matrix at one q-point with its ground state (10 atoms, 9 k-points, 814 empty bands, 150 eV screening cutoff): 17 s on 4 vCPUs (AMD EPYC).", "Our DFT code, DD-RSH-CAM single point (10 atoms, 4×4×4 k-mesh): 12 s on 16 vCPUs (AMD EPYC).", "Our DFT code, DD-RSH-CAM's screened stand-in single point with band energies (10 atoms, 4×4×4 k-mesh, bands at 3 k-points): 25 s on 16 vCPUs (AMD EPYC).", "Its runs, timed or not, include those on the perfect crystal, and any on an element, but not those behind its hull of competing phases."]}}